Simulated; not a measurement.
{"formula": "Si", "space_group": "Fd-3m", "property": "the gap and the moments in a hybrid functional", "method": {"name": "a hybrid functional, starting from the crystal as relaxed in r²SCAN", "program": "dft", "settings": {"hybrid": "r2SCAN0"}, "run_in": "r²SCAN0", "as_run": ["The DFT code calculated the crystal as relaxed in r²SCAN, with no atom moved, in r²SCAN0, which has 25% exact exchange at every range, with the rest of exchange and correlation from r²SCAN."], "in_general": "Bands and any moments are made self-consistent in the hybrid from the ground state's magnetic order, with atoms held and without spin–orbit coupling. The less a crystal screens, the more exact exchange it needs. In our tests against 125 nonmagnetic solids' measured gaps, HSE06 was mostly nearer where PBE0 gave under 5 eV, which averaged 0.5 too wide. PBE0 was nearer above. Beyond 6.5 eV both fell short. The DFT code gives the levels and the moments, and our own scripts find the band edges among them."}, "notes": ["The DFT code calculated the crystal as relaxed in r²SCAN, with no atom moved, in r²SCAN0, which has 25% exact exchange at every range, with the rest of exchange and correlation from r²SCAN."], "structure": {"origin_choice": 2, "cell": {"a": 5.444}, "sites": [["Si", "8a", 0.125, 0.125, 0.125]], "relaxed_in": "r²SCAN", "starting_structure": "a measured one from the Crystallography Open Database"}, "values": {"band_gap_by_r²SCAN0_in_eV": 1.86}, "notes_on_the_results": {"notes": ["Band gap (r²SCAN0): 1.86 eV, indirect, from Γ to a point near k = (0.86, 0, 0). The least direct gap is 4.02 eV, at Γ. r²SCAN's own gap is 0.77 eV, and its least direct gap is 2.74 eV. Here k is in the reciprocal axes of the conventional cell."]}, "run_times": {"this_calculation": ["r²SCAN0 single point (2 atoms, 7×7×7 k-mesh): 9 s on 16 vCPUs (Intel Xeon).", "r²SCAN0 single point with band energies (2 atoms, 7×7×7 k-mesh, bands at 3 k-points): 14 s on 16 vCPUs (AMD EPYC).", "Together these used 6.1 vCPU-minutes."]}}